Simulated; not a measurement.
{"formula": "Ti3RuCu2", "space_group": "P4/mmm", "property": "optical response and colour of a metal", "method": {"name": "r²SCAN", "program": "dft", "known_error": "In our tests on 21 metals, its reflectance near 633 nm missed the measured one by 4 percentage points in the median, but by 19 to 28 in copper, TiN and AuAl₂, and in an earlier test by 38 in VN."}, "notes": ["The spectrum is that of independent particles, without local fields or spin–orbit coupling. The free electrons' damping isn't calculated, but taken as 0.1 eV. The transitions between bands are smeared by 0.1 eV, and their lifetimes, which would smooth peaks and dips, are left out.", "A reflectance is a flat surface's at normal incidence, and the colour is that of its mirror reflection in daylight. They and ε are means over polarisations. The film is free-standing and has that mean ε, and the sunlight is AM1.5G. The sphere is far smaller than the wavelength, and a value for a range is a mean over photon energy. The dip is the lowest clear local minimum from 390 to 750 nm, and its place is only rough.", "r²SCAN puts the filled d bands of Cu too high, so any transitions from them begin too low, in a true metal by some tenths of an eV. These are the figures of the magnetic order that is given, and can change much with that order. The plasma energy and colour can be far off if the moments are false.", "The lowest plasmon is taken as the first energy at which ε₁ rises through zero with an ε₂ under 2, or under 5 if that zero is sharp. The strongest peak of energy loss can lie far higher. Over 8 eV ε₁ often grazes zero, so the plasmon can be many eV wide, and another zero could have counted. Its energy hasn't been tested against measurement.", "The remaining notes are on the crystal's structure and ground state.", "r²SCAN can give a metal moments that are too large, or that the real one lacks, and can choose the wrong order."], "caution": "The crystal's structure or ground state is in some doubt; see the notes after the results.", "values": {"unscreened_plasma_energy_of_free_electrons_eV": 3.7, "least_unscreened_plasma_energy_over_polarisations_eV": 2.57, "polarisation_of_plasmon_and_onset": "across c", "lowest_plasmon_eV": 14.12, "interband_onset_eV": null, "reflectance_percent": {"450 nm": 45, "550 nm": 48, "633 nm": 50, "650 nm": 52}, "permittivity_at_633_nm": {"ε1": 2.5, "ε2": 18}, "dip_in_reflectance": {"wavelength_nm": 440, "reflectance_percent": 45}, "interband_ε2": {"0.5 eV": 52, "0.75 eV": 34, "1 eV": 29, "1.25 eV": 25, "1.5 eV": 26, "2 eV": 18, "3 eV": 18, "5 eV": 13}, "colour_CIELAB": {"L*": 75, "a*": 1, "b*": 2, "C*": 2}, "sunlight_absorbed_by_an_opaque_piece_percent": 46, "daylight_through_a_10_nm_film_percent": 25, "width_of_hyperbolic_range_eV": 0.0, "absorption_of_a_small_sphere_in_water_um2_per_um3": {"400 to 700 nm": 12, "700 to 1350 nm": 5.2}, "mean_interband_ε2_from_800_to_2500_nm": 31}, "structure": {"cell": {"a": 3.072, "c": 9.137}, "sites": [["Ti", "1a", 0, 0, 0], ["Ti", "2g", 0, 0, 0.3334], ["Ru", "1d", 0.5, 0.5, 0.5], ["Cu", "2h", 0.5, 0.5, 0.1753]], "relaxed_in": "r²SCAN", "starting_structure": "a calculated one from the Alexandria database"}, "ground_state": {"method": "r²SCAN", "program": "dft", "energy_above_hull_meV_per_atom": 56, "magnetic_order": "ferromagnetic", "kind_of_order_is_decided_in_this_method": false}, "notes_on_the_results": {"notes": ["The free electrons' plasma energy is 3.70 eV (4.2 across c and 2.6 along c). The plasmon is given for light polarised across c, where the crystal conducts best. That polarisation's ε₁ first rises through zero at 0.98 eV, but with an ε₂ of 27 that is too damped to count as a plasmon. The lowest zero that is sharp, or has little loss, is the plasmon at 14.12 eV.", "Up to 8 eV, the mean ε₂ of the transitions between bands has a local peak of 20 at 3.4 eV. For light polarised across c, the ε₂ of the transitions between bands is already over 1 at 0.3 eV, the lowest energy that is looked at, so no onset is given. A clear window, in which it stays under 1 just above the plasmon, is looked for only where the plasmon lies under 5 eV.", "The absorption of a small sphere of it in water has no strong, clear peak between 0.5 and 5 eV, but rises to 40 μm² per μm³ by 5 eV. The sphere's plasmon needs ε₁ near −3.5 and a small ε₂.", "From 0.32 eV to 0.98 eV, ε₁ is negative for one polarisation and positive for another, and that is the widest of several such stretches. But to count as hyperbolic it has to be larger in size than ε₂ in both, and no such range is 0.05 eV wide. Within that stretch it comes nearest at 0.91 eV, where ε is −2.3 + 27i across c and 3.6 + 41i along c.", "The remaining notes are on the crystal's structure and ground state.", "The magnetic order is undecided, since the lowest states are too close to rank with confidence."]}, "run_times": {"this_property": ["r²SCAN single point with independent-particle optics (6 atoms, 1,024 k-points, 94 bands, k·p interpolation between the k-points, spin-polarised): 1.7 min on 4 vCPUs (AMD EPYC)."]}}